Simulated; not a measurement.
{"formula": "Na8Sb2Se", "space_group": "Immm", "property": "relaxed structure and formation energy", "method": {"name": "r²SCAN+rVV10", "program": "dft"}, "notes": ["A learned potential took the relaxation's first steps, and DFT finished it. No distortion of lower symmetry was looked for, except any that an order of spins or orbitals brings, so the crystal may be unstable against one.", "The values with spin–orbit coupling rest on a further run, with no atom moved. All the others leave it out.", "The hull is built from a list of measured and predicted phases of these elements, in the same method. Most of those were relaxed by a learned potential and then loosely by DFT, which in a few left the potential's cell as it was.", "A label such as Na1 counts that element's sites, in the structure's order.", "The formation energy is relative to bcc Na, rhombohedral Sb and trigonal Se.", "Our list of phases has no other structure of this formula, so none was compared.", "Without spin–orbit coupling, a narrow gap in r²SCAN+rVV10 of a compound of Sb, Te, Hg or Tl can be too wide as well as too narrow."], "structure": {"cell": {"a": 5.249, "b": 6.93, "c": 15.88}, "sites": [["Na", "4g", 0, 0.2607, 0], ["Na", "4i", 0, 0, 0.1982], ["Na", "8l", 0, 0.2434, 0.3582], ["Sb", "4j", 0.5, 0, 0.3251], ["Se", "2b", 0, 0.5, 0.5]], "relaxed_in": "r²SCAN+rVV10", "before_relaxation": {"source": "a calculated one from the Alexandria database", "space_group": "Immm", "cell": {"a": 5.323, "b": 7.022, "c": 16.17}, "sites": [["Na", "4g", 0, 0.2596, 0], ["Na", "4i", 0, 0, 0.1991], ["Na", "8l", 0, 0.244, 0.3592], ["Sb", "4j", 0.5, 0, 0.3251], ["Se", "2b", 0, 0.5, 0.5]]}}, "values": {"formation_energy_eV_per_atom": -0.721, "energy_above_hull_meV_per_atom": 29, "cohesive_energy_eV_per_atom": 2.3, "band_gap_eV": 0.82, "gap_is_direct": false, "least_direct_gap_eV": 0.88, "density_g_per_cm3": 2.91, "volume_Å3_per_atom": 26.26, "magnetic_order": "none", "formation_energy_with_spin_orbit_eV_per_atom": -0.72, "band_gap_with_spin_orbit_eV": 0.78, "least_direct_gap_with_spin_orbit_eV": 0.79, "dimensions_of_bonding": 3, "is_polar": false, "nearest_neighbours_Å": {"Na–Se": 2.87, "Na–Na": 3.05, "Na–Sb": 3.16}, "neighbours": {"Na1": "2 Se at 3.19 Å, 2 Sb at 3.24 Å and 8 Na at 3.32 to 3.63 Å", "Na2": "8 Na (2 at 3.05, 4 at 3.29 and 2 at 3.63 Å) and 4 Sb (2 at 3.31 and 2 at 3.48 Å)", "Na3": "1 Se at 2.87 Å, 7 Na at 3.05 to 3.56 Å and 3 Sb (2 at 3.16 and 1 at 3.41 Å)", "Sb": "12 Na at 3.16 to 3.48 Å [anticuboctahedron]", "Se": "8 Na (4 at 2.87 and 4 at 3.19 Å)"}, "lowest_mixture_of_other_formulas": [{"formula": "Na3Sb", "space_group": "P6_3/mmc", "share_of_atoms": 0.727, "formation_energy_eV_per_atom": -0.56, "structure_is_from": "the Materials Project"}, {"formula": "Na2Se", "space_group": "Fm-3m", "share_of_atoms": 0.273, "formation_energy_eV_per_atom": -1.253, "structure_is_from": "the Materials Project"}], "energy_above_that_mixture_meV_per_atom": 29}, "notes_on_the_results": {"notes": ["The relaxed crystal is itself among the listed phases, one from Alexandria.", "No moments survive from a start with parallel spins.", "The band gap is indirect, from the zone-boundary point k = (0, 0, 1) to Γ. The least direct gap lies at Γ. Here k is in the reciprocal axes of the conventional cell."], "on_the_method": {"known_error": "On compounds with a large volume per atom in our tests, it missed measured formation enthalpies by 0.06 eV per atom and volumes by 1.7% on average. Its competing phases and elements may have used any of our builds. Put on one zero, their energies agreed within 0.13 meV per atom in nine of ten, but about one magnetic run in fifty ended in another state."}}, "run_times": {"relaxation_and_ground_state": ["The learned potential PET-MAD, first guess at the structure, which DFT may not use (11 atoms): 10 s on 4 vCPUs (AMD EPYC).", "r²SCAN+rVV10 single point, 3 runs (11 atoms): from 13 s (48 k-points) to 26 s (144 k-points) on 4 vCPUs (Intel Xeon), summing to 61 s.", "r²SCAN+rVV10 relaxation (11 atoms, 72 k-points, 4 steps): 10 s on 16 vCPUs (Intel Xeon).", "r²SCAN+rVV10 single point with band energies (11 atoms, 72 k-points, bands at 95 k-points): 8 s on 16 vCPUs (Intel Xeon).", "r²SCAN+rVV10 single point with band energies (11 atoms, 72 k-points, bands at 23 k-points): 21 s on 4 vCPUs (Intel Xeon).", "r²SCAN+rVV10+SOC single point with band energies (11 atoms, 48 k-points, bands at 9 k-points): 12 s on 16 vCPUs (Intel Xeon).", "Together these used 14 vCPU-minutes."]}}